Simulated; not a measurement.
{"material": "amorphous SiO₂/largely crystalline HfO₂ with an oxide layer of 50% Ta and 50% Y, at 3.6×10¹⁴ cations/cm²", "family": "thinner and thicker dipole layers between amorphous silica and largely crystalline hafnia", "design": {"dopant": "Y", "codopant": "Ta", "share": 50, "cations": 4}, "added_cations_1e14_per_cm2": {"Ta": 1.81, "Y": 1.81}, "method": "Learned potentials made this structure. NEP89 quenched the two films, and PET-MAD relaxed them, and then, with every mass set to 25 u, melted the middle of the stack at 5000 K, held it at 3200 K for 4.5 ps, cooled it to 1400 K in 9 ps and then to 100 K, and relaxed it. r²SCAN at 500 eV (PAW, Γ point, dipole correction) then relaxed it for up to 12 steps, towards 0.12 eV/Å. Atoms tagged 0 stayed where the potentials put them, and those tagged 2 moved as one body. The undoped stacks' and crystalline oxides' values were calculated beforehand in the DFT code, with the same PAW files. A threshold shift is the vacuum step of a blank, which is the same stack with a layer of HfO₂, less this stack's. The blank's layer has as many cations as this one. What HSE06 adds to the blank is taken from a blank with eight. No cell was tested for whether bonds still join the silica to the hafnia.", "check_against_measurements": "At this dose the method failed its check. With La, Al and Y, mean shifts from the blank were 0.165 V off, where predicting no shift gives 0.166, though the three came out in the measured order. From the stack with no layer, which wasn't the check's zero, they were 0.05 V off. The measured values were interpolated or scaled from other doses, and the other elements and quantities are unchecked at this one. Measured with Ta alone, in other stacks: about +0.1 V from a cap of unknown dose (Sato et al., VLSI Symposium 2008). Measured with Y alone, in other stacks: −0.14 V for 0.1 nm of its oxide, and −0.22 V for 0.7 nm (Zheng et al., IEEE Transactions on Electron Devices, 2022).", "limits": "There is no silicon channel, gate metal or fixed charge, and the layer was put at the interface by hand. The potentials have no explicit long-range electrostatics. PET-MAD's energies favour large dipoles more than r²SCAN's do, so it probably exaggerates differences between layers. The slab's free faces can set its gap. The melt's height is fixed by an assumed volume for each oxide, which the added thickness mostly repeats.", "note": "This is one small glass. Its step scatters from glass to glass by 0.6 to 1.2 V, depending on the layer, so only the mean of many is a prediction. A state's shares are as the DFT code divides it among the atoms, and another division would give other shares.", "zero_of_the_shifts": "The blank only adds HfO₂ to HfO₂, which should shift nothing, yet its vacuum step lies 0.21 ± 0.05 V from that of the stack with no layer, for an unknown cause. So the zero of these shifts is unsure by about that much, and those from the blank were mostly more negative than the measured ones. This layer's mean shift is negative from the blank and positive from the stack with no layer, so the calculation doesn't show which way it moves a threshold.", "threshold_shift_of_all_cells_V": {"mean": -0.13, "standard_error": 0.082, "cells": 127, "mean_from_the_stack_with_no_layer": 0.084}, "r2SCAN": {"vacuum_step_hafnia_less_silica_eV": -0.347, "slab_gap_eV": 3.907, "highest_filled_state_shares": {"Si": 0.0, "O": 0.95, "Hf": 0.05, "Ta": 0.0, "Y": 0.0}, "lowest_empty_state_shares": {"Si": 0.04, "O": 0.47, "Hf": 0.02, "Ta": 0.44, "Y": 0.03}, "threshold_shift_V": -1.516, "largest_force_left_eV_per_angstrom": 0.045, "dopants": {"Ta": {"effective_coordination_number": 4.22, "oxygen_bond_angstrom": 1.877, "share_of_its_oxygens_on_Si": 0.44, "share_of_its_oxygens_on_Hf": 0.44}, "Y": {"effective_coordination_number": 4.72, "oxygen_bond_angstrom": 2.256, "share_of_its_oxygens_on_Si": 0.3, "share_of_its_oxygens_on_Hf": 0.6}}, "Si_O_Si_bridges": 44, "oxygens_on_one_Si": 8, "O_O_bonds": 0}, "structure_from_the_learned_potentials": {"cell_angstrom": [10.5, 10.5, 28.0], "elements": "Si O Si O O O O O O Si O O O O Si Si O Si O Si O O O O Si O Si Si O O Si O O Si Si Si O O O Si O Si O O O Si Si Si Si O O O O O O O O O O O Si Si O O Si O O Si O O O O Hf O O O O O O O O O O O Hf Hf Hf O Hf O O O O O Hf Hf O O Hf O Hf O O O Hf O O O O Hf Hf O O Hf O O O O Hf Hf O O Hf Hf O O Hf O O Hf O O O Hf Hf O O O Hf O Hf O Hf O Ta O O O O Ta Y O O O Y O", "tags": "111010101100101011100001100001100000100110101101111001101110001000011100111121222112111212221112212122221211222122212111211211122111122112212222111111111111", "positions_angstrom": [[2.77, 8.7, 11.752], [10.377, 1.087, 10.428], [2.407, 1.416, 11.898], [9.895, 1.526, 6.191], [6.297, 2.846, 12.332], [2.95, 8.216, 5.469], [2.581, 10.303, 12.136], [3.954, 6.67, 8.894], [0.401, 4.354, 15.241], [9.418, 3.754, 15.357], [7.539, 0.433, 5.422], [5.524, 9.154, 5.394], [1.454, 7.729, 11.736], [8.316, 4.594, 7.834], [6.827, 8.993, 10.97], [4.426, 3.384, 8.717], [3.656, 2.226, 12.624], [7.23, 4.535, 8.991], [2.182, 2.066, 10.438], [0.412, 2.685, 6.734], [1.203, 8.597, 7.38], [1.874, 0.763, 8.358], [1.94, 2.366, 6.318], [7.43, 5.95, 9.755], [8.221, 6.265, 11.146], [10.326, 4.081, 6.169], [7.068, 9.426, 5.864], [8.041, 10.284, 8.464], [0.317, 2.795, 8.363], [5.777, 8.325, 9.904], [10.054, 1.436, 12.005], [9.375, 7.399, 7.414], [2.1, 6.208, 6.963], [9.219, 7.242, 5.797], [4.06, 9.236, 6.123], [2.875, 1.327, 7.168], [9.013, 2.661, 12.066], [3.12, 4.274, 8.388], [8.546, 5.795, 5.472], [7.674, 3.474, 11.695], [6.175, 9.68, 12.251], [1.636, 7.568, 6.19], [7.776, 5.04, 12.14], [5.764, 4.244, 8.363], [7.548, 3.381, 10.082], [4.783, 3.24, 11.893], [8.265, 1.59, 6.299], [4.371, 8.211, 9.142], [0.614, 6.966, 10.565], [4.592, 3.069, 10.307], [7.672, 10.052, 10.017], [0.289, 7.352, 5.264], [3.415, 0.221, 6.124], [9.852, 6.131, 11.124], [3.3, 8.802, 10.225], [9.588, 9.929, 8.128], [4.546, 4.796, 12.342], [9.512, 0.229, 12.94], [9.298, 2.282, 14.639], [7.849, 1.303, 7.878], [10.303, 8.498, 8.178], [2.657, 5.803, 8.438], [1.527, 6.023, 9.605], [7.112, 9.356, 7.496], [8.732, 4.411, 6.291], [4.313, 8.902, 7.675], [8.168, 8.371, 5.263], [0.986, 1.682, 9.368], [8.071, 4.591, 15.27], [10.486, 8.175, 9.718], [4.19, 2.051, 7.814], [7.878, 3.098, 5.798], [4.264, 9.966, 17.357], [2.72, 3.267, 16.699], [0.751, 5.955, 19.082], [9.377, 0.794, 16.935], [0.744, 4.258, 22.736], [4.212, 0.74, 19.048], [4.246, 4.259, 22.736], [0.745, 9.508, 22.737], [9.497, 1.849, 20.727], [6.032, 0.72, 17.233], [4.025, 5.432, 15.108], [7.745, 9.506, 22.736], [7.685, 9.91, 17.399], [4.258, 4.748, 17.23], [5.968, 7.335, 18.576], [4.247, 9.507, 22.736], [2.507, 7.33, 18.611], [5.996, 9.824, 20.917], [5.994, 1.851, 20.727], [9.497, 9.824, 20.916], [7.681, 8.464, 18.796], [4.285, 8.488, 18.809], [0.764, 4.77, 17.28], [2.495, 8.357, 22.307], [4.242, 7.067, 22.674], [9.534, 5.923, 17.197], [9.496, 3.107, 22.309], [0.791, 3.24, 18.654], [4.246, 5.692, 21.206], [7.748, 4.258, 22.737], [7.748, 7.065, 22.677], [4.247, 1.817, 22.684], [9.497, 7.325, 18.615], [2.495, 4.576, 20.918], [5.978, 6.006, 17.075], [2.483, 8.761, 17.082], [9.496, 4.571, 20.914], [5.996, 3.107, 22.31], [9.496, 8.356, 22.308], [7.853, 0.689, 19.055], [0.746, 7.065, 22.681], [4.247, 0.445, 21.211], [2.49, 7.103, 20.723], [4.252, 5.953, 19.005], [0.746, 1.816, 22.683], [1.038, 1.805, 12.719], [7.616, 4.739, 17.303], [0.779, 9.849, 17.455], [2.498, 1.854, 20.729], [4.201, 3.312, 18.812], [9.457, 2.076, 18.605], [2.496, 3.109, 22.311], [0.648, 0.693, 19.024], [0.761, 8.447, 18.915], [2.546, 2.177, 18.62], [5.997, 4.574, 20.919], [5.997, 7.1, 20.725], [5.966, 2.175, 18.597], [7.709, 5.967, 19.048], [2.444, 5.897, 17.165], [7.734, 3.241, 18.798], [7.747, 0.442, 21.209], [0.745, 5.694, 21.207], [9.416, 3.396, 16.994], [5.929, 3.507, 17.006], [7.746, 1.815, 22.679], [0.747, 0.444, 21.21], [5.95, 8.758, 16.826], [7.748, 5.691, 21.207], [9.499, 7.1, 20.725], [5.996, 8.357, 22.307], [2.497, 9.828, 20.92], [4.512, 6.26, 13.592], [3.672, 7.911, 12.892], [4.177, 0.013, 15.248], [6.017, 7.11, 14.041], [0.77, 0.05, 15.271], [9.468, 0.459, 14.879], [5.865, 9.346, 14.358], [7.852, 10.012, 15.18], [7.801, 7.776, 11.514], [9.534, 8.803, 17.101], [2.61, 1.518, 15.204], [2.467, 0.755, 17.18]]}, "structure_after_r2SCAN": {"cell_angstrom": [10.5, 10.5, 28.0], "elements": "Si O Si O O O O O O Si O O O O Si Si O Si O Si O O O O Si O Si Si O O Si O O Si Si Si O O O Si O Si O O O Si Si Si Si O O O O O O O O O O O Si Si O O Si O O Si O O O O Hf O O O O O O O O O O O Hf Hf Hf O Hf O O O O O Hf Hf O O Hf O Hf O O O Hf O O O O Hf Hf O O Hf O O O O Hf Hf O O Hf Hf O O Hf O O Hf O O O Hf Hf O O O Hf O Hf O Hf O Ta O O O O Ta Y O O O Y O", "tags": "111010101100101011100001100001100000100110101101111001101110001000011100111121222112111212221112212122221211222122212111211211122111122112212222111111111111", "positions_angstrom": [[2.719, 8.735, 11.693], [10.392, 1.054, 10.393], [2.383, 1.449, 11.842], [9.895, 1.526, 6.191], [6.316, 2.825, 12.303], [2.95, 8.216, 5.469], [2.504, 10.335, 12.024], [3.954, 6.67, 8.894], [-0.01, 4.428, 15.016], [9.015, 3.82, 15.152], [7.539, 0.433, 5.422], [5.524, 9.154, 5.394], [1.441, 7.718, 11.709], [8.316, 4.594, 7.834], [6.795, 9.008, 10.95], [4.426, 3.384, 8.717], [3.644, 2.218, 12.568], [7.222, 4.554, 8.984], [2.144, 2.152, 10.412], [0.412, 2.685, 6.734], [1.203, 8.597, 7.38], [1.874, 0.763, 8.358], [1.94, 2.366, 6.318], [7.413, 5.974, 9.735], [8.193, 6.288, 11.134], [10.326, 4.081, 6.169], [7.068, 9.426, 5.864], [8.041, 10.284, 8.464], [0.317, 2.795, 8.363], [5.77, 8.316, 9.876], [10.023, 1.457, 11.944], [9.375, 7.399, 7.414], [2.1, 6.208, 6.963], [9.219, 7.242, 5.797], [4.06, 9.236, 6.123], [2.875, 1.327, 7.168], [9.085, 2.762, 11.941], [3.12, 4.274, 8.388], [8.546, 5.795, 5.472], [7.675, 3.494, 11.666], [6.066, 9.704, 12.172], [1.636, 7.568, 6.19], [7.743, 5.058, 12.113], [5.764, 4.244, 8.363], [7.525, 3.396, 10.06], [4.798, 3.212, 11.86], [8.265, 1.59, 6.299], [4.365, 8.21, 9.134], [0.593, 6.955, 10.551], [4.607, 3.005, 10.278], [7.661, 10.056, 10.007], [0.289, 7.352, 5.264], [3.415, 0.221, 6.124], [9.824, 6.133, 11.098], [3.267, 8.808, 10.175], [9.588, 9.929, 8.128], [4.532, 4.769, 12.242], [9.352, 0.283, 12.803], [8.882, 2.337, 14.456], [7.849, 1.303, 7.878], [10.303, 8.498, 8.178], [2.657, 5.803, 8.438], [1.513, 6.017, 9.591], [7.112, 9.356, 7.496], [8.732, 4.411, 6.291], [4.313, 8.902, 7.675], [8.168, 8.371, 5.263], [0.982, 1.687, 9.354], [7.652, 4.633, 15.065], [10.481, 8.178, 9.712], [4.19, 2.051, 7.814], [7.878, 3.098, 5.798], [3.858, 10.038, 17.164], [2.32, 3.331, 16.497], [0.344, 6.04, 18.848], [8.968, 0.888, 16.742], [0.334, 4.354, 22.519], [3.814, 0.829, 18.834], [3.835, 4.354, 22.519], [0.335, 9.603, 22.52], [9.087, 1.945, 20.51], [5.628, 0.794, 17.023], [3.716, 5.468, 14.925], [7.335, 9.602, 22.519], [7.282, 9.998, 17.201], [3.857, 4.816, 17.052], [5.569, 7.418, 18.369], [3.836, 9.603, 22.519], [2.102, 7.401, 18.396], [5.586, 9.92, 20.7], [5.584, 1.947, 20.51], [9.086, 9.92, 20.699], [7.275, 8.556, 18.586], [3.885, 8.569, 18.606], [0.361, 4.85, 17.059], [2.084, 8.452, 22.09], [3.832, 7.163, 22.457], [9.129, 6.009, 16.97], [9.086, 3.203, 22.092], [0.392, 3.329, 18.441], [3.836, 5.788, 20.989], [7.338, 4.353, 22.52], [7.338, 7.161, 22.46], [3.837, 1.913, 22.467], [9.091, 7.407, 18.392], [2.085, 4.672, 20.701], [5.571, 6.077, 16.878], [2.084, 8.824, 16.878], [9.086, 4.667, 20.697], [5.586, 3.202, 22.093], [9.086, 8.452, 22.091], [7.443, 0.784, 18.84], [0.336, 7.161, 22.464], [3.837, 0.541, 20.994], [2.08, 7.198, 20.506], [3.843, 6.04, 18.796], [0.336, 1.912, 22.465], [1.011, 1.803, 12.697], [7.206, 4.814, 17.092], [0.392, 9.924, 17.268], [2.087, 1.95, 20.512], [3.798, 3.396, 18.623], [9.058, 2.173, 18.406], [2.086, 3.204, 22.094], [0.246, 0.787, 18.813], [0.36, 8.526, 18.713], [2.143, 2.261, 18.418], [5.587, 4.67, 20.702], [5.586, 7.196, 20.508], [5.565, 2.249, 18.388], [7.312, 6.059, 18.824], [2.05, 5.966, 16.943], [7.334, 3.33, 18.583], [7.337, 0.538, 20.992], [0.335, 5.79, 20.99], [9.03, 3.475, 16.784], [5.523, 3.574, 16.801], [7.336, 1.911, 22.462], [0.337, 0.54, 20.993], [5.55, 8.826, 16.614], [7.338, 5.787, 20.99], [9.089, 7.195, 20.508], [5.586, 8.453, 22.09], [2.087, 9.924, 20.702], [4.369, 6.256, 13.464], [3.646, 8.023, 12.844], [3.78, 0.048, 15.063], [5.85, 7.079, 13.988], [0.386, 0.122, 15.136], [9.081, 0.518, 14.738], [5.482, 9.337, 14.231], [7.456, 10.087, 14.986], [7.773, 7.797, 11.499], [9.135, 8.894, 16.893], [2.225, 1.567, 15.023], [2.075, 0.817, 16.999]]}, "run_times": ["melt and quench of 2 cells with the learned potential PET-MAD, 64 runs (156 atoms): 2,221 to 5,518 s each on 4 vCPUs (AMD EPYC, Intel Xeon).", "r²SCAN relaxation, 127 runs (156 atoms): 96 to 543 s each on 16 vCPUs (AMD EPYC, Intel Xeon).", "HSE06 single point, 4 runs (156 atoms): 345 to 803 s each on 16 vCPUs (AMD EPYC, Intel Xeon)."]}